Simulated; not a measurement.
{"formula": "Ti4VAu3", "space_group": "P4/mmm", "property": "Bader charges", "method": {"name": "r²SCAN, with Bader's analysis of the density", "program": "our DFT code", "known_error": "In our tests on over 100 crystals, our DFT code's and VASP's mean charges of an element differed by 0.01 e in the median, and by about 0.3 e at most, in perchlorates, where our DFT code's match a calculation with all the electrons."}, "notes": ["Sites are numbered by element in the order of the structure's list, and are given only where an element's atoms differ by 0.05 e or more.", "A Bader charge is not an oxidation state: in a salt it's usually smaller, and in an alloy it also counts how the atoms share the space.", "Our own script averages the atoms' charges, and gives any maximum of the density on a bond between two like atoms of a non-metal or metalloid to those atoms.", "Electrons between the atoms, as in an electride, count as an atom's unless the density has a maximum there.", "The values leave out spin–orbit coupling.", "The remaining notes are on the crystal's structure and ground state.", "r²SCAN can give a metal moments that are too large, or that the real one lacks, and can choose the wrong order."], "caution": "The crystal's structure or ground state is in some doubt; see the notes after the results.", "values": {"mean_charges_e": {"Ti": 1.17, "V": -0.51, "Au": -1.39}, "charges_of_unlike_sites_e": {"Ti1": 0.96, "Ti2": 1.38}, "mean_basin_volumes_Å3": {"Ti": 11.4, "V": 16.2, "Au": 23.5}}, "structure": {"cell": {"a": 3.039, "c": 14.34}, "sites": [["Ti", "2g", 0, 0, 0.1091], ["Ti", "2g", 0, 0, 0.369], ["V", "1c", 0.5, 0.5, 0], ["Au", "1d", 0.5, 0.5, 0.5], ["Au", "2h", 0.5, 0.5, 0.2339]], "relaxed_in": "r²SCAN", "starting_structure": "a calculated one from the Alexandria database"}, "ground_state": {"method": "r²SCAN", "program": "our DFT code", "energy_above_hull_meV_per_atom": 59, "magnetic_order": "ferrimagnetic", "kind_of_order_is_decided_in_this_method": false}, "notes_on_the_results": {"notes": ["The remaining notes are on the crystal's structure and ground state.", "The magnetic order is undecided, since the lowest states are too close to rank with confidence."]}, "run_times": {"this_property": ["Our DFT code, r²SCAN single point with Bader charges (8 atoms, 676 k-points, spin-polarised): 2.9 min on 4 vCPUs (AMD EPYC)."]}}